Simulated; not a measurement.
{"formula": "FeSb2F8", "space_group": "P-1", "property": "lattice thermal conductivity", "of": {"temperature_K": 300}, "method": {"name": "the phonons' Boltzmann equation by relaxation times, with three-phonon and isotope scattering but none by spins, and wave-like tunnelling between branches, on forces from r²SCAN+U+rVV10", "program": "The DFT code and phono3py 4.13, with our own scripts for the force constants", "known_error": "In our tests near 300 K, some in PBEsol, crystals that were too anharmonic for this method or had imaginary modes came out at 0.3 to 4 times the measured value."}, "notes": ["The crystal is taken as perfectly ordered, and any mixing of its elements on one kind of site, as in a solid solution, would usually lower the conductivity, and greatly if their masses differ widely.", "The forces are those of the antiferromagnetic state that was calculated, at 0 K. Heat that the spins carry is left out, and so is their scattering of phonons. That scattering would lower the lattice's part, above all where the spins are disordered. In our test at 300 K, MnF₂, MnO and MnTe, and NiO and Fe₂O₃ with a U, came out at 0.7 to 1.4 times their measured conductivities, but Cr₂O₃ at 3.4 times.", "Wavevectors q are in the reciprocal axes of the conventional cell.", "The values leave out spin–orbit coupling.", "The remaining notes are on the crystal's structure and ground state.", "In our tests on five chlorides and bromides, the gap in r²SCAN with a U was up to 1.5 eV too narrow. We have tested no fluoride, whose gap may be several eV too narrow.", "r²SCAN+U+rVV10 can choose the wrong magnetic order, or give one to a crystal that really has none.", "With a U, an order of the d orbitals can distort a crystal far more than it really does."], "caution": "Some of these results are doubtful; see the notes after them.", "values": {"conductivity_W_per_m_K": null}, "structure": {"cell": {"a": 5.102, "b": 5.735, "c": 5.905, "alpha": 73.57, "beta": 74.88, "gamma": 77.75}, "sites": [["Fe", "1a", 0, 0, 0], ["Sb", "2i", 0.314, 0.34, 0.3344], ["F", "2i", 0.0926, 0.6309, 0.5861], ["F", "2i", 0.2233, 0.6396, 0.0537], ["F", "2i", 0.2405, 0.0575, 0.6688], ["F", "2i", 0.2762, 0.1209, 0.1432]], "relaxed_in": "r²SCAN+U+rVV10 (U = 2.5 eV on Fe)", "starting_structure": "a calculated one from the Alexandria database"}, "ground_state": {"method": "r²SCAN+U+rVV10", "program": "dft", "energy_above_hull_meV_per_atom": 24, "magnetic_order": "antiferromagnetic"}, "notes_on_the_results": {"notes": ["Those differ slightly, which adds to the error of any difference between the runs, and can by itself fail a check.", "The conductivity isn't settled, since the fitted force constants give imaginary phonons, among them a long sound wave of 5i cm⁻¹ at q = (0, 1/12, −1/12) (in the Brillouin zone of P-1), with 52% of its kinetic energy on Sb, 36% on F and 12% on Fe, which may be the fit's error or a real instability.", "With the imaginary modes simply left out, phono3py gives 2.0 W/(m K) at 300 K, as a mean over directions, with principal values from 1.3 to 2.6. That is by relaxation times and tunnelling, and without four-phonon scattering. It may be far off, and counts as no value. In our test in DFT, five real crystals with modes of up to 110i cm⁻¹ came out at 0.3 to 1.9 times their measured conductivities.", "In its harmonic spectrum, by frozen waves, a mode at Γ or on the zone's boundary is too soft, beside the calculation's noise, to be sure of its frequency or that it's real.", "The remaining notes are on the crystal's structure and ground state.", "The crystal's relaxation began in space group C2/m with 11 atoms in the primitive cell, and didn't keep that symmetry."]}, "run_times": {"this_property": ["Drawing of randomly displaced supercells: 2 s on 4 vCPUs (AMD EPYC).", "r²SCAN+U+rVV10 single point, 72 runs (spin-polarised): from 23 s (66 atoms, 4 k-points) to 6.0 min (110 atoms, 6 k-points) on 16 vCPUs, summing to 1.7 h.", "r²SCAN+U+rVV10 single point (88 atoms, 2 k-points, spin-polarised): 20 min on 16 vCPUs (AMD EPYC).", "r²SCAN+U+rVV10 single point (110 atoms, 4 k-points, spin-polarised): 46 min on 32 vCPUs (AMD EPYC).", "r²SCAN+U+rVV10 single point, with its SCF unconverged (110 atoms, 4 k-points, spin-polarised): 20 min on 16 vCPUs (AMD EPYC).", "PBEsol+U single point, 4 runs (22 atoms, spin-polarised): from 9 s (24 k-points, light settings) to 19 s (32 k-points) on 4 vCPUs (AMD EPYC), summing to 51 s.", "PBEsol+U search for the lowest filling of the orbitals, 2 runs (22 atoms, 12 k-points, spin-polarised, light settings): 11 to 46 s each on 4 vCPUs (AMD EPYC).", "PBEsol+U relaxation, 2 runs (22 atoms, spin-polarised): 33 s (32 k-points, 12 steps) and 34 s (144 k-points, 2 steps) on 16 vCPUs (AMD EPYC).", "PBEsol+U single point with band energies, 3 runs (22 atoms, 144 k-points, spin-polarised): from 18 s (bands at 30 k-points) to 44 s (bands at 131 k-points) on 16 vCPUs (AMD EPYC), summing to 86 s.", "PBEsol+U DFPT permittivity and Born charges with their ground state (22 atoms, 32 k-points, further k-points of its own for the field's response, spin-polarised): 87 s on 16 vCPUs (AMD EPYC).", "phono3py, harmonic phonons, after a fit of force constants to given forces (11 atoms, 891 q-points): 96 s on 16 vCPUs (AMD EPYC).", "phono3py, phonon Boltzmann transport by relaxation times with three-phonon scattering, after a fit of force constants to given forces (11 atoms, 891 q-points): 9.2 min on 16 vCPUs (AMD EPYC).", "Together these used 67 vCPU-hours."]}}